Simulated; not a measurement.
{"formula": "La2O2(SO4)", "space_group": "C2/c", "property": "relaxed structure and ground state", "method": {"name": "AM05", "program": "VASP 6.6.1", "in_general": "The crystal is relaxed with density functional theory in VASP, a plane-wave PAW code, using AM05, a GGA functional, with spin. DFT starts from a learned potential's guess (PET-MAD or PET-OMat) where that lies near the starting structure, and from the starting structure too where the guess goes far. A few collinear magnetic orders are tried wherever a moment survives, and the relaxation keeps the starting symmetry unless such an order lowers it. All this is at 0 K, for perfectly ordered crystals, without zero-point energy, spin–orbit coupling, a Hubbard U or long-range dispersion forces. VASP gives the energies, forces and stresses, and our own optimiser moves the atoms and the cell, with the stress corrected for the finite cutoff."}, "structure": {"cell": {"a": 14.352, "b": 4.27, "c": 8.353, "beta": 107.07}, "sites": [["La", "8f", 0.1678, 0.0053, 0.0838], ["S", "4e", 0, 0.4413, 0.25], ["O", "8f", 0.0009, 0.2364, 0.3953], ["O", "8f", 0.0896, 0.3651, 0.7937], ["O", "8f", 0.2475, 0.487, 0.6237]], "relaxed_in": "AM05", "starting_structure": "a calculated one from the Materials Project", "before_relaxation": {"space_group": "C2/c", "cell": {"a": 14.371, "b": 4.28, "c": 8.373, "beta": 107.07}, "sites": [["La", "8f", 0.1673, 0.0059, 0.0836], ["S", "4e", 0, 0.442, 0.25], ["O", "8f", 0.0009, 0.2387, 0.3939], ["O", "8f", 0.0887, 0.3661, 0.7932], ["O", "8f", 0.2473, 0.4868, 0.6236]]}}, "values": {"volume_Å3_per_atom": 13.6, "density_g_per_cm3": 5.51, "band_gap_eV": 4.79, "least_direct_gap_eV": 4.98, "magnetic_order": "none"}, "notes_on_the_results": {"notes": ["Relaxed La₂O₂(SO₄): space group C2/c, 18 atoms in the primitive cell, 13.60 Å³ per atom, 5.51 g/cm³", "Neighbours: La has 8 O at 2.37 to 2.83 Å [1 more O at 3.37 Å]. S has 4 O (2 at 1.48 and 2 at 1.49 Å). O1 has 1 S at 1.49 Å and 2 La at 2.66 and 2.67 Å. O2 has 1 S at 1.48 Å and 2 La at 2.81 and 2.83 Å. O3 has 4 La (1 at 2.37, 2 at 2.39 and 1 at 2.43 Å). The shortest La–La distance is 3.72 Å.", "Elemental S couldn't be calculated in AM05, so there is no formation energy.", "Elemental O couldn't be calculated in AM05, so there is no formation energy.", "Magnetism: no moments survive from a start with parallel spins.", "Band gap (AM05): 4.79 eV, indirect, from a point near k = (0.44, 0.31, −0.33) to Γ. The least direct gap is 4.98 eV, at Γ. Here k is in the reciprocal axes of the conventional cell."]}, "run_times": {"this_calculation": ["VASP, AM05 single point, 2 runs (18 atoms): 46 s (24 k-points, spin-polarised, light settings) and 79 s (108 k-points) on 32 vCPUs (AMD EPYC).", "The learned potential PET-OMat, finite-difference Hessian to precondition DFT's relaxation (18 atoms): 9 s on 4 vCPUs (AMD EPYC).", "VASP, AM05 relaxation (18 atoms, 24 k-points, 3 steps): 90 s on 32 vCPUs (AMD EPYC).", "VASP, AM05 single point with band energies (18 atoms, 36 k-points, bands at 159 k-points): 6.0 min on 32 vCPUs (AMD EPYC).", "Together these used 5.1 vCPU-hours."]}}